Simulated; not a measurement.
{"formula": "Sr2ZrTaO6", "space_group": "C2/m", "property": "orbital make-up of the electronic states", "method": {"name": "r²SCAN, with Löwdin's projections of the states", "program": "our DFT code", "known_error": "In our tests on 61 crystals, our DFT code and VASP agreed within 0.05 eV on a centre and 1 point on a share nine times in ten, but another choice of orbitals often changes a share by 10 to 60% of itself, and typically moves a centre by 0.1 eV, or by 0.3 for an early metal's d and 0.7 for a metal's p."}, "notes": ["Our DFT code projects the states on free atoms' orbitals, made orthogonal by Löwdin's method, and our own script averages over energy, so counts and shares are approximate.", "A shell's centre is the mean energy of the middle 80% of its filled states, over all its element's atoms, and its marks are the means around their 10% and 90% points. Its count includes its share of the bonds, so a formally empty shell has one too.", "What a shell has below the lowest energy that is counted, as in the 2s bands of N, O and F, is left out, so its count can be short.", "Energies are from the Fermi level, and states are counted down to −12 eV. A shell may have gaps between its marks, so its centre is a mean and needn't be a level. Weight in a distant band can pull a mark far out, and the centre too.", "Densities of states are of both spins, and are converged to about 5%, except beside narrow peaks and in dips. Those at the Fermi level are averaged over about 0.1 eV, so beside a steep edge they take in its tail.", "The rest of the states lies in shells that aren't named, such as most elements' outer s, or in no orbital, as between the atoms. Most metals' empty p shells aren't projected on, so their neighbours' counts and shares take in part of that weight.", "The empty d shell of Sr is projected on for the shares, and not for the counts.", "The d shell of Sr is wide enough to take in part of the neighbours' states, so its weight at the Fermi level can be too high.", "These states are calculated without spin–orbit coupling, which would split Ta 5d."], "values": {"filled_shells": {"Zr 4d": {"electrons_per_atom": 2.1, "centre_eV": -6.34, "lower_mark_eV": -8.6, "upper_mark_eV": -0.3}, "Ta 5d": {"electrons_per_atom": 2.6, "centre_eV": -6.8, "lower_mark_eV": -8.5, "upper_mark_eV": -0.3}, "O 2p": {"electrons_per_atom": 5.1, "centre_eV": -6.45, "lower_mark_eV": -8.3, "upper_mark_eV": -5.1}}, "states_at_the_fermi_level_per_eV_per_atom": 0.22, "mean_states_per_eV_per_atom_in_ranges_from_the_fermi_level": {"−1.5 to 0 eV": 0.067, "−0.3 to 0 eV": 0.21, "0 to 0.3 eV": 0.25, "0 to 1.5 eV": 0.34}, "shares_at_the_fermi_level_percent": {"Ta 5d": 49, "Zr 4d": 36, "O 2p": 8, "Sr 4d": 5, "the rest": 2}, "states_at_the_fermi_level_per_eV_per_atom_of_its_element": {"Sr 4d": 0.06, "Zr 4d": 0.8, "Ta 5d": 1.08, "O 2p": 0.03}}, "structure": {"cell": {"a": 9.946, "b": 5.759, "c": 5.79, "beta": 125.45}, "sites": [["Sr", "4i", 0.2494, 0, 0.7438], ["Zr", "2a", 0, 0, 0], ["Ta", "2d", 0, 0.5, 0.5], ["O", "4i", 0.2561, 0, 0.1942], ["O", "8j", 0.0329, 0.2551, 0.2891]], "relaxed_in": "r²SCAN", "starting_structure": "a calculated one from the Alexandria database"}, "ground_state": {"method": "r²SCAN", "program": "our DFT code", "energy_above_hull_meV_per_atom": 47, "magnetic_order": "none"}, "notes_on_the_results": {"notes": ["Within 1.5 eV of the Fermi level the density of states, per eV and atom and averaged over about 0.1 eV, is highest (0.52) at +0.95 eV. It stays above half of that from +0.28 to +1.33 eV. Unaveraged, it is under 0.002, as in a gap or a very light band, from about −4.59 to −0.74 eV.", "The remaining notes are on the crystal's structure and ground state.", "The crystal's relaxation began in space group P-1 with 10 atoms in the primitive cell, and ended within 0.03 Å of the higher symmetry of space group C2/m."]}, "run_times": {"this_property": ["Our DFT code, r²SCAN single point with density of states, 2 runs (10 atoms, 576 k-points, 3,136-point k-mesh for the density of states): 64 to 65 s each on 16 vCPUs (AMD EPYC).", "Of these, the runs added for the analysis of the shells (methods run: r²SCAN) used 17 vCPU-minutes.", "Of these, the runs added for the analysis of the Fermi level (methods run: r²SCAN) used 17 vCPU-minutes.", "A calculation may also rest on runs that weren't added for it."]}}